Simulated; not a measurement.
{"formula": "PbSbO2Cl", "space_group": "Cmcm", "property": "effective masses", "method": {"name": "r²SCAN without spin–orbit coupling or phonons, as the bare bands' conductivity masses, averaged over each edge's carriers at 300 K", "program": "The DFT code and BoltzTraP2 26.3.1", "known_error": "Without spin–orbit coupling, masses in compounds of Tl, Pb, Bi, Po or At can be far off, and in our tests on two lead chalcogenides were about four times the measured ones or more."}, "notes": ["A carrier's mass is the harmonic mean over directions.", "The distance to the next band is the least at one k-point, among the states within 0.1 eV of the edge.", "Spin–orbit coupling on its heavy atoms can change the masses markedly.", "The remaining notes are on the crystal's structure and ground state.", "The gap in r²SCAN is typically 20 to 30% too narrow, by our tests.", "With spin–orbit coupling a gap in r²SCAN is usually too narrow, so it needn't be nearer the real one than the gap without."], "structure": {"cell": {"a": 5.632, "b": 12.356, "c": 5.457}, "sites": [["Pb", "4c", 0, 0.1178, 0.25], ["Sb", "4c", 0, 0.4215, 0.25], ["O", "8e", 0.2741, 0, 0], ["Cl", "4c", 0, 0.7569, 0.25]], "relaxed_in": "r²SCAN", "starting_structure": "a measured one from the Crystallography Open Database"}, "values": {"electron_mass_mₑ": 0.35, "electron_masses_by_direction_mₑ": {"along c": 0.3, "along a": 0.33, "along b": 0.44}, "electron_density_of_states_mass_mₑ": 0.34, "effective_density_of_conduction_states_at_300_K_per_cm3": 5.1e+18, "conduction_bottom_at": "Γ", "distance_to_the_next_conduction_band_eV": 0.53, "hole_mass_mₑ": 1.7, "hole_masses_by_direction_mₑ": {"along b": 0.79, "along c": 3.2, "along a": 4.9}, "hole_density_of_states_mass_mₑ": 3.2, "effective_density_of_valence_states_at_300_K_per_cm3": 1.4e+20, "valence_top_at": "Γ", "distance_to_the_next_valence_band_eV": 1.21}, "ground_state": {"method": "r²SCAN", "program": "dft", "energy_above_hull_meV_per_atom": 0, "magnetic_order": "none"}, "run_times": {"this_property": ["r²SCAN single point with band energies, 3 runs (10 atoms, 48 k-points): from 5 s (bands at 1 k-point) to 13 s (bands at 60 k-points) on 4 vCPUs (AMD EPYC), summing to 28 s.", "r²SCAN single point with band energies, 4 runs (10 atoms, 48 k-points): from 11 s (bands at 245 k-points) to 16 s (bands at 320 k-points) on 16 vCPUs (AMD EPYC), summing to 51 s.", "BoltzTraP2, band interpolation and Boltzmann transport (10 atoms, 3 bands, 569 irreducible k-points): 23 s on 4 vCPUs (AMD EPYC).", "Together these used 17 vCPU-minutes."]}}